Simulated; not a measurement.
{"formula": "Ca2PdO4", "space_group": "Pbam", "property": "point defect", "of": {"defect": "Pd on Ca's site"}, "method": {"name": "r²SCAN supercell at one k-point, searched from several starting structures in PBEsol, relaxed in VASP, given its energies by single points in our DFT code, corrected for its size, and set against HSE06's band edges", "program": "VASP 6.6.1 for the supercells' structures, with our DFT code for their energies, our DFT code for the band edges and the permittivity, our DFT code for the search for higher spins, and pydefect 0.10.1 for the correction", "known_error": "This sort of defect wasn't checked systematically, but donors' levels deeper than 0.1 eV were 0.4 eV from measured ones on average, and anion vacancies' 0.6 eV; formation energies were 0.5 eV off for Schottky and Frenkel pairs, nearly all in halides, and a like calculation of neutral oxygen vacancies was 0.8 eV off. All those tests but the oxygen vacancies' had VASP's energies for the supercells, and not our DFT code's. For those energies the cells weren't relaxed again in our DFT code, which would usually change the energies only slightly. A capture's relaxation and emission peak are more sensitive to that."}, "notes": ["Charges from +4 to 0 were calculated, in a supercell of 84 atoms whose images lie 11.0 Å apart. There, at one mean-value k-point, away from Γ, VASP relaxed 16 defect structures with PBEsol, and then, with r²SCAN, the best at each charge that the defect held. A relaxation stops, often at its first step in the second functional, once it is predicted to gain under 4 meV more in the first or 8 meV in the second, and that gain is counted. One that runs out of steps may have up to 50 meV left. The size correction (after Kumagai and Oba) uses a static permittivity of 11.3 to 13.7 by axis."], "caution": "Some of these results are doubtful; see the notes after them.", "structure": {"cell": {"a": 5.756, "b": 9.422, "c": 3.204}, "sites": [["Ca", "4g", 0.0825, 0.3151, 0], ["Pd", "2b", 0, 0, 0.5], ["O", "4g", 0.213, 0.0488, 0], ["O", "4h", 0.1334, 0.8029, 0.5]], "relaxed_in": "r²SCAN", "starting_structure": "a calculated one from the Open Quantum Materials Database"}, "values": {"host_band_gap_eV": 2.44, "stable_charges": null, "transition_levels": [{"charges": "+2/+1", "above_valence_band_eV": null, "below_conduction_band_eV": null}, {"charges": "+1/0", "above_valence_band_eV": 1.4, "below_conduction_band_eV": 1.04}], "formation_energy_with_fermi_level_at_valence_band_top_eV": {"+2": null, "+1": -0.6, "0": 0.8}, "formation_energy_with_fermi_level_in_mid_gap_eV": 0.62, "growth_for_these_energies": {"chemical_potentials_from_elements_at_0_K_eV": {"Pd": -0.86, "Ca": -5.9}, "in_equilibrium_with": ["solid Ca₄PdO₆ from the Materials Project", "solid CaPd₃O₄ from the Materials Project"]}, "unpaired_electrons": {"+2": null, "+1": 1, "0": 0}, "capture_of_a_carrier": {"charge_before": 0, "captures": "hole", "zero_phonon_line_eV": 1.4, "relaxation_energy_eV": null, "mean_phonon_energy_meV": null, "huang_rhys_factor": null, "classical_barrier_to_nonradiative_capture_eV": null, "emission_peak_if_radiative_eV": null, "emission_width_at_300_K_eV": null}}, "ground_state": {"method": "r²SCAN", "program": "our DFT code", "energy_above_hull_meV_per_atom": 0, "magnetic_order": "none"}, "notes_on_the_results": {"notes": ["Aligned by the mean electrostatic potential, HSE06's valence-band top lies 0.99 eV below r²SCAN's, and its conduction-band bottom 0.42 eV above r²SCAN's, whose gap is 1.03 eV with the supercell's settings. Unless it is said below, a deep level stays put while those edges move, so its depth changes by that edge's shift.", "The formation energies and levels are from single points in our DFT code with r²SCAN, at the same k-point, on the structures that VASP relaxed: the perfect cell's and the defect's at charges of +2, +1 and 0. The elements' energies are our DFT code's too, as the chemical potentials are. The structures, the spins, the orbitals that decide which states count and the relaxation that follows a capture are VASP's. So are r²SCAN's own gap and band edges above.", "At a charge of +2, it has 5 O at 2.04 to 2.15 Å, where Ca had 7 O at 2.29 to 2.62 Å (of which 2 O are now 2.86 to 2.92 Å away), and lies 0.5 Å off the site. At a charge of +1, with one unpaired electron and 85% of the atoms' spin on one Pd and one O, it has 5 O at 2.05 to 2.22 Å, where Ca had 7 O at 2.29 to 2.62 Å (of which 2 O are now 2.91 Å away), and lies 0.5 Å off the site. At a charge of 0, it has 5 O at 2.07 to 2.54 Å, where Ca had 7 O at 2.29 to 2.62 Å (of which 2 O are now 2.81 to 2.95 Å away), and lies 0.4 Å off the site.", "By these energies the crystal can't form from O₂ at 1000 K and 1 bar (−1.10 eV for O), so the growth that needs the least of that gas is taken, whether or not it is the best.", "Where a closed shell's last filled and first empty orbitals lay close in energy and were at least partly localised, our DFT code relaxed it in r²SCAN both without spin and as a triplet. For the charge of +2, where they lay 0.07 eV apart, the triplet puts a hole into the valence band, and so isn't counted as a state of the defect; its total energy is 0.21 eV lower than the closed shell's. With the true, wider gap the defect might hold such a triplet, so the spin at +2 is unsure in r²SCAN. For the charge of 0, where they lay 0.73 eV apart, the triplet lies 0.88 eV higher than the closed shell once the spread carriers have moved with the band edges (0.46 eV higher before). No state with opposed spins and no net moment was sought.", "For the charge of +2 the higher spin is passed over only for how its spread carriers are counted. With the true, wider gap the defect might hold them otherwise than in r²SCAN, and that spin might then be the lower. So the energy at a charge of +2 turns on that, and isn't settled. That leaves the list of stable charges and the level (+2/+1) unsettled.", "At a charge of 0 the defect can capture a hole from the valence-band top, which frees 1.40 eV. The energy that the atoms then give to phonons is uncertain, since before they move the captured carrier may lie partly in a band, so it isn't given, and nor is what follows from it. Any error in HSE06's gap passes into these energies. Transitions within Pd's own d or f shells weren't calculated.", "Where Pd has a partly filled d or f shell, its levels are less sure, since r²SCAN misplaces such a shell. No run was made at a negative charge, since the search stops where PBEsol shows no level of the defect's own for more electrons, so such a state isn't ruled out.", "This method gives each carrier all of its band edge's move from r²SCAN to HSE06, or none of it, though a carrier may really take a part. Carriers that several atoms near the defect share are given none, which may leave the calculated state too low at a charge of +2. So the energy at a charge of +2 turns on that, and isn't settled. That leaves the same results unsettled.", "These numbers aren't settled, and are only for information. The charges that came out stable are +2, +1 and 0. With the Fermi level at the valence-band top, the formation energy came out at −0.90 eV at a charge of +2. Counted from the valence-band top, the runs put the level (+2/+1) at 0.30 eV.", "With the Fermi level less than 0.60 eV above the valence-band top its energy is below zero, so it would form until it had pushed the Fermi level back.", "Each charge's spin was chosen at a k-point that splits degenerate levels, and in PBEsol unless another came close there or a triplet was run as above, so a higher one may be the true one. Only the nearest neighbours are listed, so longer bonds may be left out. In such a compound of Pd, HSE06's gap may be too wide as well as too narrow, and the levels' depths err with it. The edges' error also passes into the formation energies of charged states, and of those with a shallow or localised carrier.", "The remaining notes are on the crystal's structure and ground state.", "In our tests on compounds of Rh, Ir, Pd, Pt or Au with oxygen or a halogen, so narrow a gap in r²SCAN was typically 45 to 65% narrower than HSE06's, which may itself be too wide."]}, "run_times": {"this_property": ["Our DFT code, r²SCAN single point (14 atoms, 60 k-points): 8 s on 4 vCPUs (AMD EPYC).", "Our DFT code, HSE06 single point with band energies (14 atoms, 135 k-points, bands at 3 k-points): 88 s on 16 vCPUs (AMD EPYC).", "Our DFT code, r²SCAN single point with band energies (14 atoms, 135 k-points, bands at 4 k-points): 10 s on 4 vCPUs (AMD EPYC).", "Our DFT code, r²SCAN DFPT Γ-point phonons, permittivity and Born charges with their ground state (14 atoms, 120 k-points, further k-points of its own for the field's response): 54 s on 16 vCPUs (AMD EPYC).", "pydefect, finite-size charge corrections, 16 runs: 2 to 3 s each on 4 vCPUs, summing to 34 s.", "Our DFT code, r²SCAN relaxation of a supercell's atoms, to compare its spins, 4 runs (84 atoms, 1 k-point): from 2.5 min (2 steps) to 19 min (spin-polarised, 6 steps) on 4 vCPUs (Intel Xeon), summing to 31 min.", "Our DFT code, r²SCAN single point, 4 runs (84 atoms, 1 k-point): from 29 s to 1.9 min (charged cell) on 4 vCPUs (Intel Xeon), summing to 5.2 min.", "Its runs, timed or not, include those on the perfect crystal, and any on an element, but not those behind its hull of competing phases."]}}